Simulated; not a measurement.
{"formula": "Sr3SiO", "space_group": "Pnma", "property": "lattice thermal conductivity", "of": {"temperature_K": 300}, "method": {"name": "the phonons' Boltzmann equation with three-phonon, four-phonon and isotope scattering, and wave-like tunnelling between branches, on forces from r²SCAN+rVV10", "program": "The DFT code, phono3py 4.13 and FourPhonon 1.3, with our own scripts for the force constants", "known_error": "In our test of r²SCAN near 300 K on 44 crystals that are bonded in three dimensions, it lay typically 13% above single crystals' measured values and 50% above polycrystals', and one in ten was off by a factor of 2."}, "notes": ["The conductivity is a mean over directions, for the perfect lattice as it is at 0 K, whether or not that survives to this temperature.", "The force constants were fitted to the forces in 70 randomly displaced supercells, with Born charges found by perturbation theory with r²SCAN.", "The strongest bonds set the cubic forces' share, which says little of a loosely held atom.", "The carriers' medians are weighted by the heat that each mode carries, and that of the free path needn't be the product of the other two. These medians follow whichever modes still carry the heat, so more scattering can raise them.", "Branches are counted from the lowest at each wavevector.", "The phonons' mesh has 405 wavevectors, and a listed mode's share of the heat is that of all its equivalent wavevectors together. The modes nearest Γ also stand for the longer waves that the mesh misses, so their shares, and those of the lowest frequencies, depend on the mesh.", "Tunnelling between branches is in the conductivity, and is left out of the shares of the heat and of the medians. Tunnelling isn't calculated again for any figure in grains, with one isotope or without four-phonon scattering.", "The grains' walls are taken to scatter every phonon.", "Wavevectors q are in the reciprocal axes of the conventional cell."], "caution": "The crystal's structure or ground state is in some doubt; see the notes after the results.", "structure": {"cell": {"a": 7.099, "b": 10.046, "c": 7.103}, "sites": [["Sr", "4c", 0.0069, 0.25, 0.0559], ["Sr", "8d", 0.2237, 0.0289, 0.7234], ["Si", "4c", 0.4811, 0.25, -0.0042], ["O", "4a", 0, 0, 0]], "relaxed_in": "r²SCAN+rVV10", "starting_structure": "a measured one from the Crystallography Open Database"}, "values": {"conductivity_W_per_m_K": 2.8, "conductivity_by_axis_W_per_m_K": {"a": 2.8, "b": 2.7, "c": 2.9}, "isotopically_pure_conductivity_W_per_m_K": 2.8, "conductivity_in_100_nm_grains_W_per_m_K": 2.2, "lattice_thermal_diffusivity_mm2_per_s": 1.8, "isochoric_heat_capacity_MJ_per_m3_K": 1.53, "heat_carriers": {"median_free_path_nm": 7.7, "median_speed_km_per_s": 2.1, "median_lifetime_ps": 4.5, "percent_of_heat_capacity_that_carries_half_the_heat": 4.0}, "frequency_below_which_heat_is_carried_cm-1": {"50%": 62, "90%": 149}, "percent_of_heat_by_frequency_cm-1": {"0 to 50": 42, "50 to 100": 31, "100 to 150": 17, "150 to 200": 3, "200 to 250": 1, "250 to 300": 2, "over 300": 4}, "percent_of_heat_by_branch": {"1": 14, "2": 16, "3": 8, "4": 3, "5": 2, "6": 5, "7 to 60": 52}, "modes_that_carry_the_most_heat": [{"branch": 2, "at": "q = (1/9, 0, 0)", "equivalent_wavevectors": 2, "frequency_cm-1": 16, "speed_km_per_s": 3.0, "lifetime_ps": 98, "percent_of_heat": 2.3}, {"branch": 1, "at": "q = (0, 0, 1/9)", "equivalent_wavevectors": 2, "frequency_cm-1": 16, "speed_km_per_s": 3.0, "lifetime_ps": 97, "percent_of_heat": 2.2}, {"branch": 3, "at": "q = (0, 0, 1/9)", "equivalent_wavevectors": 2, "frequency_cm-1": 26, "speed_km_per_s": 4.7, "lifetime_ps": 38, "percent_of_heat": 2.2}, {"branch": 2, "at": "q = (1/9, 0, 1/9)", "equivalent_wavevectors": 4, "frequency_cm-1": 22, "speed_km_per_s": 2.8, "lifetime_ps": 53, "percent_of_heat": 2.0}, {"branch": 1, "at": "q = (0, 1/5, 0)", "equivalent_wavevectors": 2, "frequency_cm-1": 19, "speed_km_per_s": 2.8, "lifetime_ps": 67, "percent_of_heat": 1.9}, {"branch": 1, "at": "q = (1/9, 1/5, 1/9)", "equivalent_wavevectors": 8, "frequency_cm-1": 28, "speed_km_per_s": 2.6, "lifetime_ps": 30, "percent_of_heat": 1.9}, {"branch": 1, "at": "q = (1/9, 0, 1/9)", "equivalent_wavevectors": 4, "frequency_cm-1": 21, "speed_km_per_s": 2.6, "lifetime_ps": 56, "percent_of_heat": 1.8}, {"branch": 3, "at": "q = (1/9, 0, 0)", "equivalent_wavevectors": 2, "frequency_cm-1": 25, "speed_km_per_s": 4.6, "lifetime_ps": 32, "percent_of_heat": 1.8}], "heat_capacity_weighted_anharmonic_linewidth_percent_of_frequency": 2.7, "cubic_forces_at_classical_thermal_displacements_percent_of_harmonic": 16, "four_phonon_percent_of_heat_carrying_phonons_scattering": 14, "tunnelling_percent_of_conductivity": 12}, "ground_state": {"method": "r²SCAN+rVV10", "program": "dft", "energy_above_hull_meV_per_atom": 0, "magnetic_order": "none"}, "notes_on_the_results": {"notes": ["The conductivity would be 16% higher without four-phonon scattering, and unchanged in the relaxation-time approximation.", "Our own correction for the longest sound waves, which phono3py's mesh samples poorly, gives 9% of the conductivity.", "A separate calculation of its harmonic spectrum, by frozen waves, found no imaginary mode at its own wavevectors.", "The remaining notes are on the crystal's structure and ground state.", "In r²SCAN+rVV10, a gap as narrow as this crystal's is often half the real one, or less."]}, "run_times": {"this_property": ["Drawing of randomly displaced supercells: 2 s on 4 vCPUs (AMD EPYC).", "r²SCAN+rVV10 single point, 74 runs: from 25 s (60 atoms, 12 k-points) to 1.9 min (100 atoms, 20 k-points) on 16 vCPUs (AMD EPYC), summing to 76 min.", "r²SCAN DFPT permittivity and Born charges with their ground state (20 atoms, 72 k-points, 576-point k-mesh for the density and further k-points of its own for the field's response): 4.7 min on 16 vCPUs (AMD EPYC).", "phono3py and FourPhonon, phonon Boltzmann transport with three-phonon scattering and randomly sampled four-phonon processes, after a fit of force constants to given forces (20 atoms, 405 three-phonon q-points): 4.9 min on 16 vCPUs (AMD EPYC).", "Together these used 23 vCPU-hours."]}}